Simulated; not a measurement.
{"formula": "BiCdS2Cl", "space_group": "Pnma", "property": "electronic permittivity and Born charges", "method": {"name": "HSE06 perturbation theory, with the ions held, on the structure from r²SCAN", "program": "dft", "known_error": "In our tests of HSE06 on 19 crystals without moments, the electronic permittivity was typically 2% from the measured one, and at worst 35% too low."}, "notes": ["The indices and the reflectance, at normal incidence, hold well below the gap and above the vibrations, and the polarisability is by Clausius and Mossotti's relation. A single permittivity is a mean over directions, and the single index and the reflectance follow from the mean electronic permittivity. The principal indices are listed lowest first, and the birefringence is their spread.", "Tensors have x along a and y in the plane of a and b, and a Born tensor is that of the atom at its site's listed position, with a row for each direction of the field. An element's sites are numbered in the structure's order.", "The structure's stability wasn't tested in HSE06.", "The values leave out spin–orbit coupling.", "The remaining notes are on the crystal's structure and ground state.", "Without spin–orbit coupling, the gap in r²SCAN of a compound of Pb, Bi or Po can be far wider than the real one, as it is in PbTe and Bi₂Te₃.", "With spin–orbit coupling a gap in r²SCAN is usually too narrow, so it needn't be nearer the real one than the gap without."], "caution": "Some of these results are doubtful; see the notes after them.", "structure": {"cell": {"a": 9.566, "b": 3.991, "c": 12.67}, "sites": [["Bi", "4c", 0.1952, 0.25, 0.0278], ["Cd", "4c", 0.4984, 0.25, 0.7624], ["S", "4c", 0.2538, 0.25, 0.6685], ["S", "4c", 0.447, 0.25, 0.3886], ["Cl", "4c", 0.0701, 0.25, 0.3923]], "relaxed_in": "r²SCAN", "starting_structure": "a measured one from the Crystallography Open Database"}, "values": {"electronic_permittivity": 6.84, "refractive_index": 2.62, "principal_refractive_indices": [2.473, 2.501, 2.855], "birefringence": 0.382, "reflectance_below_the_gap": 0.2, "electronic_polarisability_Å3_per_formula_unit": 19.1, "electronic_permittivity_tensor": [[6.12, 0, 0], [0, 8.15, 0], [0, 0, 6.25]], "born_charges_e": [{"site": "Bi", "mean": 4.19, "tensor": [[3.39, 0, 0.33], [0, 6.05, 0], [0.39, 0, 3.13]]}, {"site": "Cd", "mean": 2.9, "tensor": [[2.62, 0, 0.32], [0, 2.82, 0], [0.83, 0, 3.26]]}, {"site": "S1", "mean": -2.58, "tensor": [[-1.96, 0, 0.83], [0, -3.59, 0], [0.82, 0, -2.18]]}, {"site": "S2", "mean": -2.72, "tensor": [[-2.19, 0, -0.03], [0, -3.46, 0], [0.43, 0, -2.49]]}, {"site": "Cl", "mean": -1.8, "tensor": [[-1.85, 0, -0.76], [0, -1.82, 0], [-0.33, 0, -1.71]]}]}, "ground_state": {"method": "r²SCAN", "program": "dft", "energy_above_hull_meV_per_atom": 0, "magnetic_order": "none"}, "notes_on_the_results": {"notes": ["Those differ slightly, which adds to the error of any difference between the runs, and can by itself fail a check.", "The field's first k-mesh was too coarse, so HSE06's response is from a finer one."]}, "run_times": {"this_property": ["HSE06 single point (20 atoms, 12 k-points): 20 s on 16 vCPUs (AMD EPYC).", "HSE06 DFPT permittivity and Born charges with their ground state (20 atoms, 12 k-points): 14 min on 32 vCPUs (AMD EPYC).", "r²SCAN DFPT permittivity and Born charges with their ground state (20 atoms, 12 k-points): 96 s on 16 vCPUs (AMD EPYC).", "r²SCAN DFPT permittivity and Born charges with their ground state (20 atoms, 40 k-points, further k-points of its own for the field's response): 45 s on 16 vCPUs (AMD EPYC).", "HSE06 DFPT permittivity and Born charges with their ground state (20 atoms, 63 k-points, further k-points of its own for the field's response): 5.7 min on 32 vCPUs (AMD EPYC).", "Together these used 11 vCPU-hours."]}}